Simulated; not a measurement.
{"material": "amorphous Si₆₂Al₃₃La₅ oxide", "family": "silicate, aluminate and oxynitride glasses", "design": {"Al": 33, "Mg": 0, "Sr": 0, "La": 5, "Y": 0, "Sc": 0, "Ta": 0, "Ti": 0, "nitrogen": 0}, "nominal_atomic_percent": {"Si": 22.06, "Al": 11.74, "La": 1.78, "O": 64.41}, "method": "A learned potential (a NEP fitted to r²SCAN) cooled 16 melts of about 399 atoms from 3820 K at 7 K/ps in LAMMPS. Anions were kept from pairing in the melts, and any percentage of N in the name is of the anions. The densities and neighbours are the potential's, at 300 K, over the 16 that stayed amorphous. The mean coordination counts the anions around a cation, which lie within 2.4 Å of Al, 3.2 Å of La and 2.1 Å of Si. The neighbours are counted in the same way. The rest are means over small cells, which the potential quenched faster. r²SCAN in the DFT code relaxed the atoms without spin, in a cell whose volume the potential had set, and HSE06 was run on the result. A gap lies between a cell's highest filled and lowest empty levels at Γ, so tail and defect states count. The formation energy is from the elements' crystals and O₂ and N₂ molecules, with no correction. The quench is many orders of magnitude faster than any real melt's, and the glass has no hydrogen or pores, so a deposited film may be denser or lighter. This composition may crystallise or unmix when it is really melted.", "check_against_measurements": {"summary": "This method's density was compared with 56 measurements on bulk silicate, aluminate and oxynitride glasses, of which 23 were new after the potential's last refit. It was 4% low on average and 11% low at worst, in the only glass with Ta, and a change between two glasses was off by 3.7% (root mean square). Only one glass had Ti, and every one with nitrogen also had Mg, Sr, Sc, Y or La. The number density is the same quantity over the known mean mass, so it has the same errors. No deposited film was compared, and nor was any gap, formation energy or coordination number.", "properties": {"density": {"bar": "met", "least_change_taken_as_resolved": "8%"}, "number density": {"bar": "met", "least_change_taken_as_resolved": "8%"}}}, "density_g_per_cm3": {"mean": 2.574, "standard_error": 0.007}, "atoms_per_nm3": {"mean": 70.038, "standard_error": 0.211}, "mean_coordination": {"mean": 4.206, "standard_error": 0.007}, "formation_energy_ev_per_atom": {"mean": -3.0, "standard_error": 0.012}, "r2scan_gap_ev": {"mean": 4.235, "standard_error": 0.166}, "hse06_gap_ev": {"mean": 5.853, "standard_error": 0.08}, "each_glass_density_g_per_cm3": [2.532, 2.579, 2.572, 2.591, 2.596, 2.616, 2.557, 2.608, 2.618, 2.598, 2.567, 2.557, 2.546, 2.548, 2.577, 2.518], "neighbours": {"Al": {"O": {"number": 4.157, "distance_angstrom": 1.793}}, "La": {"O": {"number": 7.071, "distance_angstrom": 2.626}}, "Si": {"O": {"number": 4.003, "distance_angstrom": 1.629}}}, "small_cells": {"asked": 6, "relaxed": 6, "with_hse06": 6, "whose_relaxation_ended_early": 0, "with_crystalline_order": 0}, "run_times": ["a learned potential's quench at 7 K/ps in LAMMPS, 4 melts to a run, 4 runs (399 atoms): 3,549 to 3,982 s each on 4 vCPUs (AMD EPYC).", "a learned potential's quench of 6 small cells in LAMMPS (79 atoms): 274 s on 4 vCPUs (AMD EPYC).", "r²SCAN relaxation, 6 runs (79 to 81 atoms): 25 to 67 s each on 16 vCPUs (AMD EPYC, Intel Xeon).", "r²SCAN single point, 6 runs (79 to 81 atoms): 6 to 11 s each on 16 vCPUs (AMD EPYC).", "HSE06 single point, 6 runs (79 to 81 atoms): 12 to 23 s each on 16 vCPUs (AMD EPYC)."]}